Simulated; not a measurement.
{"formula": "Am5CmN6", "space_group": "C2/m", "property": "orbital make-up of the electronic states", "method": {"name": "r²SCAN, with Löwdin's projections of the states", "program": "our DFT code", "known_error": "In our tests on 61 crystals, our DFT code and VASP agreed within 0.05 eV on a centre and 1 point on a share nine times in ten, but another choice of orbitals often changes a share by 10 to 60% of itself, and typically moves a centre by 0.1 eV, or by 0.3 for an early metal's d and 0.7 for a metal's p."}, "notes": ["Our DFT code projects the states on free atoms' orbitals, made orthogonal by Löwdin's method, and our own script averages over energy, so counts and shares are approximate.", "A shell's centre is the mean energy of the middle 80% of its filled states, over all its element's atoms, and its marks are the means around their 10% and 90% points. Its count includes its share of the bonds, so a formally empty shell has one too.", "What a shell has below the lowest energy that is counted, as in the 2s bands of N, O and F, is left out, so its count can be short.", "Energies are from the Fermi level, and states are counted down to −12 eV. A shell may have gaps between its marks, so its centre is a mean and needn't be a level. Weight in a distant band can pull a mark far out, and the centre too.", "In reality the 5f states of Am and Cm are much changed by spin–orbit coupling and by correlation, which are left out, so their figures are only a rough guide.", "Densities of states are of both spins, and are converged to about 5%, except beside narrow peaks and in dips. Those at the Fermi level are averaged over about 0.1 eV, so beside a steep edge they take in its tail.", "The rest of the states lies in shells that aren't named, such as most elements' outer s, or in no orbital, as between the atoms. Most metals' empty p shells aren't projected on, so their neighbours' counts and shares take in part of that weight.", "The d shells of Am and Cm are wide enough to take in part of the neighbours' states, so their weight in the filled states and at the Fermi level can be too high.", "The remaining notes are on the crystal's structure and ground state.", "Nearly all the compounds of Am and Cm from which the hull is built are copies of like elements' compounds, so a missing competing phase is likelier than usual.", "A partly filled 5f shell has several states in r²SCAN, and a calculation can end in one that is up to 0.1 eV per atom above the lowest, with another gap and another ranking of the magnetic orders. In our tests, r²SCAN's volumes for metals with moments on americium ran from 4 to 15% too large. In our tests against measurement, r²SCAN bound trivalent americium too weakly, by about 0.8 eV for each Am atom, and tetravalent by 0.4. So it can make americium divalent where it really isn't.", "The ground state's moments on americium are the spins alone, without the orbital moments that spin–orbit coupling brings. In trivalent americium, the usual kind, the orbital moment cancels the spin, so americium may really have no moment.", "DFT can miss strong correlation in the 5f bands of americium, so the real states at the Fermi level may be quite different.", "r²SCAN can give a metal moments that are too large, or that the real one lacks, and can choose the wrong order."], "caution": "The crystal's structure or ground state is in some doubt; see the notes after the results.", "values": {"filled_shells": {"Am 6d": {"electrons_per_atom": 1.4, "centre_eV": -2.65, "lower_mark_eV": -4.3, "upper_mark_eV": -0.7}, "Am 5f": {"electrons_per_atom": 6.3, "centre_eV": -0.73, "lower_mark_eV": -2.0, "upper_mark_eV": -0.2}, "Cm 6d": {"electrons_per_atom": 1.5, "centre_eV": -2.59, "lower_mark_eV": -4.2, "upper_mark_eV": -0.8}, "Cm 5f": {"electrons_per_atom": 7.0, "centre_eV": -2.7, "lower_mark_eV": -3.4, "upper_mark_eV": -1.9}, "N 2p": {"electrons_per_atom": 3.8, "centre_eV": -2.71, "lower_mark_eV": -4.0, "upper_mark_eV": -1.7}}, "states_at_the_fermi_level_per_eV_per_atom": 0.83, "mean_states_per_eV_per_atom_in_ranges_from_the_fermi_level": {"−1.5 to 0 eV": 1.71, "−0.3 to 0 eV": 1.47, "0 to 0.3 eV": 0.59, "0 to 1.5 eV": 0.36}, "shares_at_the_fermi_level_percent": {"Am 5f": 78, "N 2p": 9, "Am 6d": 9, "Cm 6d": 2, "Cm 5f": 1, "the rest": 2}, "states_at_the_fermi_level_per_eV_per_atom_of_its_element": {"Am 6d": 0.18, "Am 5f": 1.55, "Cm 6d": 0.19, "Cm 5f": 0.051, "N 2p": 0.15}}, "structure": {"cell": {"a": 6.132, "b": 10.617, "c": 6.131, "beta": 109.48}, "sites": [["Am", "2a", 0, 0, 0], ["Am", "4g", 0, 0.3328, 0], ["Am", "4h", 0, 0.1666, 0.5], ["Cm", "2d", 0, 0.5, 0.5], ["N", "4i", 0.2491, 0, 0.7519], ["N", "8j", 0.2489, 0.1679, 0.2491]], "relaxed_in": "r²SCAN", "starting_structure": "a guess, made by putting other elements into another crystal's structure, with its cell estimated from like compounds, by learned potentials and a fit to DFT's volumes"}, "ground_state": {"method": "r²SCAN", "program": "our DFT code", "energy_above_hull_meV_per_atom": 0, "magnetic_order": "ferromagnetic"}, "notes_on_the_results": {"notes": ["Within 1.5 eV of the Fermi level the density of states, per eV and atom and averaged over about 0.1 eV, is highest (3.06) at −0.90 eV. It stays above half of that from −1.08 to −0.18 eV. Within 1.5 eV of the Fermi level it is lowest (0.22) at −1.35 eV.", "The remaining notes are on the crystal's structure and ground state.", "Spin–orbit coupling takes the ground state's density of states at the Fermi level from 0.83 to 1.14 per eV per atom. So large a change may come from a sharp peak, and is then unreliable."]}, "run_times": {"this_property": ["Our DFT code, r²SCAN single point with density of states (12 atoms, 294 k-points, 2,028-point k-mesh for the density of states, spin-polarised): 4.4 min on 16 vCPUs (Intel Xeon)."]}}